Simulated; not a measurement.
{"material": "amorphous Ge₄₅Te₅₅", "family": "selector and phase-change alloys", "design": {"base": "Te", "second": "Ge", "second_percent": 45, "third": null, "third_percent": 0, "fourth": null, "fourth_percent": 0}, "nominal_atomic_percent": {"Ge": 45.0, "Te": 55.0}, "method": "One cell of this glass, which learned potentials quenched from the melt and DFT then relaxed. One cell's values scatter about the glass's. The melts were cooled under a load, which was chosen to bring six trial glasses near their measured densities. So fast a quench leaves more disorder than a real glass has, and the composition may really crystallise or unmix. VASP then calculated the cells in r²SCAN+rVV10 at one k-point, without spin. A learned potential proposes how the ions follow a strain or a field, and directions in which it slides are pinned. That can leave one cell's modulus a fifth too high. The moduli are Voigt's averages, an upper bound. Neighbours are counted within 0.4 Å of the sum of their covalent radii but not across four-membered rings, and their means are over the atoms. The mean bond length averages each kind of bond's median. The formation energy is from the elements' crystals and molecules, with no correction. The electrons' responses are plain r²SCAN's. The spectrum is of independent electrons on a finer mesh, with the empty bands raised by HSE06's shift. Tauc's line is fitted where α is 100,000 to 400,000 per cm. The index is at 1550 nm, from that spectrum alone. The index leaves out the defects' absorption, below the Tauc gap or under 0.25 eV in r²SCAN. A nearly gapless cell's index can be a fifth from the others'.", "check_against_measurements": {"summary": "Against measurements on chalcogenide films and glasses, this method's mean error, and its root-mean-square error in a change, were: density 3% low and 4% (32 cases, and 1 with no value); Young's modulus 14% low and 20% (32 cases); index 7% high and 11% (18 cases); dielectric constant κ 4% high and 24% (8 cases, and 2 with no value); Tauc gap 22% low and 29% (27 cases). Over amorphous materials of all sorts, they were 1% high and 2% for 50 bond lengths, and 1% high and 13% for 53 coordination numbers. Between like materials the Tauc gap did no better than predicting no change. There were too few cases to judge dielectric constant κ. No formation energy or thermal conductivity was compared.", "properties": {"density": {"bar": "met", "least_change_taken_as_resolved": "10%"}, "Young's modulus": {"bar": "missed, with an error in a change of 20%, against a bar of 13% and 44% for predicting no change", "least_change_taken_as_resolved": "22%"}, "refractive index": {"bar": "missed, with an error in a change of 11%, against a bar of 3.5% and 22% for predicting no change", "least_change_taken_as_resolved": "13%"}, "mean bond length": {"bar": "missed, with an error in a change of 2.7% among films, against a bar of 2% and 22% for predicting no change", "least_change_taken_as_resolved": "4%"}, "mean coordination number": {"bar": "missed, with an error in a change of 13% (15% among films), against a bar of 10% and 69% for predicting no change", "least_change_taken_as_resolved": "17%"}}, "failed": {"Tauc gap, between like materials": "an error in a change of 29%, against a bar of 9% and 24% for predicting no change"}}, "atoms_in_the_cell": {"Ge": 45, "Te": 55}, "density_g_per_cm3": 5.501, "youngs_modulus_gpa": 23.595, "mean_coordination": 2.9, "mean_bond_length_angstrom": 2.708, "formation_energy_ev_per_atom": 0.071, "refractive_index": 4.621, "bulk_modulus_gpa": 21.981, "shear_modulus_gpa": 8.93, "hse06_gap_between_levels_at_gamma_ev": 0.251, "failures": ["It gave no response to a field. Its gap in r²SCAN is under 0.25 eV, which is too narrow for a finite field."], "structure_from_the_learned_potential": {"cubic_cell_side_angstrom": 14.531, "positions_angstrom": {"Ge": [[3.873, 9.765, 2.408], [1.232, 0.285, 9.753], [10.213, 13.52, 8.818], [4.638, 8.384, 12.038], [1.011, 9.374, 7.317], [10.401, 14.078, 12.696], [3.646, 9.312, 4.817], [7.618, 10.743, 10.64], [4.431, 7.935, 0.735], [14.324, 1.26, 2.357], [10.101, 6.482, 7.382], [14.097, 0.389, 11.768], [4.608, 3.582, 0.512], [1.695, 10.398, 13.771], [12.569, 9.113, 10.17], [13.913, 5.752, 8.411], [12.502, 6.675, 6.594], [13.914, 11.278, 13.21], [0.57, 2.572, 12.504], [7.911, 10.487, 3.077], [3.975, 0.538, 12.214], [5.577, 5.285, 3.605], [2.514, 11.692, 11.658], [7.143, 4.096, 6.778], [7.302, 9.768, 14.269], [11.606, 3.731, 13.404], [0.631, 4.645, 1.38], [8.335, 2.11, 9.471], [1.114, 13.628, 5.311], [9.639, 1.399, 7.477], [12.83, 7.604, 13.309], [6.492, 9.86, 8.494], [10.699, 3.586, 4.771], [12.462, 4.537, 10.067], [8.959, 12.203, 6.981], [11.779, 13.136, 4.87], [4.519, 7.017, 7.506], [7.67, 2.358, 13.089], [4.926, 13.17, 5.099], [6.496, 4.873, 10.434], [3.061, 1.758, 3.945], [11.825, 10.03, 7.864], [6.487, 12.514, 12.126], [12.209, 9.684, 1.848], [11.443, 6.207, 1.971]], "Te": [[2.023, 7.909, 13.18], [13.064, 11.984, 2.909], [4.028, 9.552, 9.567], [8.851, 4.002, 2.244], [4.613, 4.616, 6.017], [1.999, 7.481, 5.676], [1.244, 4.076, 7.684], [11.566, 10.114, 13.788], [7.15, 4.778, 0.122], [3.354, 5.988, 2.219], [8.1, 0.118, 11.124], [2.234, 14.067, 2.846], [2.178, 13.758, 13.461], [12.972, 0.904, 4.874], [9.418, 9.577, 6.934], [4.767, 5.401, 12.222], [10.909, 3.816, 7.454], [6.409, 12.414, 7.381], [5.822, 2.744, 9.03], [10.397, 8.536, 3.198], [2.932, 0.886, 6.418], [7.076, 8.092, 1.705], [0.992, 3.394, 3.853], [7.679, 1.664, 5.74], [5.452, 11.841, 2.69], [7.859, 8.527, 12.034], [8.962, 4.112, 11.081], [9.75, 1.582, 0.019], [13.846, 7.607, 1.393], [9.22, 13.115, 4.513], [5.537, 0.942, 14.234], [12.634, 3.482, 1.381], [11.69, 1.004, 10.817], [5.408, 2.549, 2.996], [13.265, 13.75, 14.027], [1.556, 10.753, 1.839], [10.183, 11.382, 10.59], [8.744, 11.653, 0.714], [12.474, 12.601, 7.433], [13.26, 9.093, 5.834], [0.45, 7.85, 9.498], [10.875, 6.926, 9.978], [1.756, 2.444, 0.291], [3.045, 11.532, 6.125], [10.516, 6.277, 13.815], [14.063, 2.079, 8.624], [14.367, 11.652, 10.657], [12.775, 5.312, 4.419], [14.186, 5.012, 12.242], [8.639, 5.559, 4.631], [5.953, 8.47, 5.689], [2.691, 2.427, 10.872], [7.052, 6.784, 8.789], [4.652, 13.393, 10.35], [4.927, 10.812, 13.657]]}}, "structure_relaxed_by_dft": {"cubic_cell_side_angstrom": 14.589, "positions_angstrom": {"Ge": [[3.972, 9.921, 2.517], [1.317, 0.281, 9.792], [10.303, 13.631, 9.045], [4.646, 8.388, 12.223], [0.893, 9.511, 7.318], [10.385, 14.195, 12.75], [3.685, 9.517, 4.953], [7.671, 10.798, 10.768], [4.443, 8.032, 0.856], [14.47, 1.251, 2.237], [10.092, 6.202, 7.331], [14.109, 0.251, 11.758], [4.685, 3.588, 0.511], [1.798, 10.491, 13.968], [12.643, 9.049, 10.264], [13.985, 5.767, 8.41], [12.49, 6.609, 6.592], [13.965, 11.398, 13.321], [0.453, 2.595, 12.468], [8.09, 10.532, 3.035], [3.918, 0.508, 12.324], [5.627, 5.407, 3.522], [2.478, 11.737, 11.628], [7.171, 4.201, 6.722], [7.288, 9.83, 14.335], [11.644, 3.496, 13.441], [0.597, 4.609, 1.29], [8.247, 2.118, 9.378], [1.248, 13.712, 5.223], [9.519, 1.32, 7.35], [12.886, 7.494, 13.366], [6.403, 9.943, 8.653], [11.154, 3.23, 4.647], [12.615, 4.628, 10.183], [9.04, 12.273, 7.074], [11.761, 13.214, 4.83], [4.508, 7.068, 7.581], [7.557, 2.487, 13.045], [5.03, 13.311, 5.286], [6.505, 4.947, 10.401], [3.161, 1.728, 3.776], [11.865, 10.052, 7.976], [6.512, 12.586, 12.212], [12.143, 9.663, 1.816], [11.399, 6.097, 2.019]], "Te": [[2.058, 7.945, 13.44], [13.037, 11.966, 2.886], [3.964, 9.525, 9.704], [8.963, 4.116, 2.434], [4.623, 4.782, 5.931], [2.037, 7.671, 5.722], [1.283, 4.1, 7.705], [11.599, 10.09, 13.775], [7.186, 4.83, 0.2], [3.335, 6.061, 2.224], [8.096, 0.11, 11.084], [2.407, 14.03, 2.742], [2.13, 13.721, 13.553], [12.965, 0.989, 4.844], [9.433, 9.621, 7.102], [4.824, 5.45, 12.251], [11.036, 3.573, 7.368], [6.453, 12.517, 7.569], [5.743, 2.828, 8.98], [10.324, 8.449, 3.182], [3.081, 0.948, 6.292], [7.104, 8.105, 1.71], [1.038, 3.33, 3.781], [7.564, 1.743, 5.649], [5.616, 11.963, 2.821], [7.829, 8.516, 12.118], [8.967, 4.121, 10.962], [9.706, 1.757, 14.515], [13.815, 7.582, 1.393], [9.164, 13.112, 4.538], [5.522, 0.9, 14.331], [12.693, 3.395, 1.395], [11.694, 1.005, 10.817], [5.526, 2.642, 2.951], [13.169, 13.859, 14.091], [1.548, 10.743, 2.022], [10.224, 11.431, 10.756], [8.904, 11.68, 0.673], [12.451, 12.645, 7.417], [13.22, 9.054, 5.874], [0.479, 7.908, 9.469], [10.964, 6.881, 10.01], [1.764, 2.419, 0.165], [3.048, 11.75, 6.285], [10.609, 6.113, 13.851], [14.278, 1.946, 8.492], [14.304, 11.803, 10.732], [12.956, 5.28, 4.394], [14.507, 5.2, 12.179], [8.605, 5.772, 4.696], [5.976, 8.71, 5.988], [2.687, 2.406, 10.92], [7.104, 6.906, 8.81], [4.601, 13.346, 10.473], [4.911, 10.976, 13.844]]}}, "run_times": ["melt and quench on a learned NEP in LAMMPS, and an anneal on PET-MAD-S 1.6, 6 runs (100 atoms): 1,172 to 1,862 s each on 4 vCPUs (AMD EPYC).", "r²SCAN+rVV10 relaxation in VASP, 6 runs (100 atoms): 394 to 1,189 s each on 16 vCPUs (AMD EPYC, Intel Xeon).", "a step, with no result, 4 runs: 51 to 94 s each on 16 vCPUs (AMD EPYC, Intel Xeon).", "r²SCAN+rVV10 elastic constants in VASP, 6 runs (100 atoms): 526 to 1,320 s each on 16 vCPUs (AMD EPYC, Intel Xeon).", "HSE06 levels in VASP, 4 runs (100 atoms): 149 to 230 s each on 16 vCPUs (AMD EPYC, Intel Xeon).", "r²SCAN optical spectrum in VASP, 4 runs (100 atoms): 399 to 765 s each on 16 vCPUs (AMD EPYC, Intel Xeon)."]}